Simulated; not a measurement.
{"formula": "Cu2MnBr6", "space_group": "C2/c", "property": "magnetic ground state among collinear orders", "method": {"name": "r²SCAN+U+rVV10 (U = 3 eV on Cu and 1.7 eV on Mn)", "program": "dft", "known_error": "On oxides and halides with a U in our tests, it told rightly whether a magnet has a net moment or is an antiferromagnet in 158 of 184, missed measured ordered moments by 0.3 μB on average, and gave an order to 10 of 11 that really have none. Its competing phases and elements may have used any of our builds. Put on one zero, their energies agreed within 0.13 meV per atom in nine of ten, but about one magnetic run in fifty ended in another state."}, "notes": ["The moments are spins alone, and a site's is that within a sphere whose radius is about 0.4 of its atom's shortest bond.", "A label such as Br1 counts that element's sites, in the structure's order.", "In our tests on five chlorides and bromides, the gap in r²SCAN with a U was up to 1.5 eV too narrow.", "Where Cu is beyond divalent, the gap and the moments can be false: r²SCAN with a U gave both to LaCuO₃, whose films are paramagnetic metals (Wang et al., arXiv:2504.07369, 2025)."], "caution": "Some of these results are doubtful; see the notes after them.", "values": {"magnetic_order": "ferrimagnetic", "kind_of_order_is_decided_in_this_method": true, "net_moment_μB_per_formula_unit": 3.0, "magnetisation_T": 0.15, "site_moments_μB": {"Cu": -0.42, "Mn": 4.48, "Br1": -0.05, "Br2": -0.21, "Br3": -0.09}, "list_of_orders": [{"order": "parallel spins on Mn with Cu opposed", "energy_meV_per_magnetic_atom": -133}, {"order": "spins opposed in half of the Mn–Mn pairs at 4.12 Å and half at 6.73 Å", "energy_meV_per_magnetic_atom": -119}, {"order": "spins opposed in all of the Mn–Mn pairs at 4.12 Å and all at 6.73 Å", "energy_meV_per_magnetic_atom": -92}, {"order": "spins opposed in all of the Mn–Mn pairs at 4.12 Å and none at 6.73 Å", "energy_meV_per_magnetic_atom": -78}, {"order": "parallel spins", "energy_meV_per_magnetic_atom": 0}]}, "structure": {"cell": {"a": 11.756, "b": 12.858, "c": 6.535, "beta": 113.42}, "sites": [["Cu", "8f", 0.1259, 0.0873, 0.157], ["Mn", "4e", 0, 0.4026, 0.25], ["Br", "8f", 0.1425, 0.4336, 0.678], ["Br", "8f", 0.098, 0.0952, 0.5707], ["Br", "8f", 0.1399, 0.2725, 0.151]], "relaxed_in": "r²SCAN+U+rVV10 (U = 3 eV on Cu and 1.7 eV on Mn)", "starting_structure": "a calculated one from the Alexandria database"}, "ground_state": {"method": "r²SCAN+U+rVV10", "program": "dft", "energy_above_hull_meV_per_atom": 75}, "notes_on_the_results": {"notes": ["By their coarse meshes of k-points, the list's energies can be several meV off.", "The crystal's relaxation moved far from the starting structure.", "The crystal's strongest bonds, judged by their lengths, formed layers before its relaxation, and now form a three-dimensional network.", "This is the lowest state found from 31 collinear starts. The list's distances and energies, per Mn, are from rougher runs with fewer k-points, on one structure close to the final one. With the two compared states relaxed and with the full k-points, the best other state whose large spins aren't parallel lies 10.9 meV per Mn higher. The list leaves out further states, from −76 up.", "The electrons with a U may settle in several states, and this is the lowest that a search found in this cell."]}}